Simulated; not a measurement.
{"formula": "CsBr", "space_group": "Pm-3m", "property": "sound speeds, the Debye temperature, and rough estimates of the thermal conductivity", "method": {"name": "Christoffel's equation for sound, starting from the crystal as relaxed in optB88-vdW", "program": "VASP 6.6.1", "run_in": "optB88-vdW", "by_quantity": ["Debye temperature, longitudinal speed of sound, transverse speed of sound: optB88-vdW, from the elastic constants"], "in_general": "The elastic constants, from strained cells in the ground state's own method, give the speeds and the Debye temperature. Cahill's model gives the conductivity of a glass, and Slack's formula a rough one for the crystal, with no scattering calculated and the anharmonicity guessed from Poisson's ratio. In our test on 51 measured crystals, with r²SCAN's elastic constants, Slack's was typically off by a factor of 2.6, either way. The ground state's own program gives the stresses. Our own scripts fit the elastic constants to them, and apply the published formulas."}, "values": {"longitudinal_sound_speed_of_a_polycrystal_in_km/s": 2.63, "shear_sound_speed_of_a_polycrystal_in_km/s": 1.52, "Debye_mean_of_the_sound_speeds_in_km/s": 1.69, "highest_sound_speed_in_any_direction_in_km/s": 2.69, "lowest_sound_speed_in_any_direction_in_km/s": 1.48, "acoustic_impedance_of_a_polycrystal_in_MRayl": 11.9, "Debye_temperature_from_the_elastic_constants_in_K": 148, "least_lattice_thermal_conductivity_at_300_K_by_Cahill's_model_in_W/(m_K)": 0.27, "lattice_thermal_conductivity_at_300_K_by_Slack's_formula_in_W/(m_K)": 3.5}, "structure": {"cell": {"a": 4.279}, "sites": [["Cs", "1a", 0, 0, 0], ["Br", "1b", 0.5, 0.5, 0.5]], "relaxed_in": "optB88-vdW", "starting_structure": "a measured one from the Crystallography Open Database"}, "notes_on_the_results": {"notes": ["Sound, from the elastic constants by VASP's optB88-vdW: in a polycrystal 2.63 km/s lengthwise and 1.52 in shear, from a bulk modulus of 17.4 GPa, a shear modulus of 10.4 GPa and a density of 4.51 g/cm³. Its acoustic impedance is 11.9 MRayl.", "The three waves' speeds in km/s are 2.69, 1.48 and 1.48 along a. Over all directions they range from 1.48 to 2.69.", "Debye temperature: 148 K, from a mean speed of 1.69 km/s, which is over the single crystal's directions and weights the slowest waves most.", "Cahill's model gives 0.27 W/(m K) at 300 K for the conductivity that its lattice would have as a glass, which is roughly the least that it could have.", "Slack's formula gives 3.5 W/(m K) at 300 K, for 2 atoms in the primitive cell and a Grüneisen parameter of 1.50, which is only guessed from Poisson's ratio, 0.25. No scattering of phonons was calculated."]}, "run_times": {"this_calculation": ["The learned potential PET-OMat, finite-difference Hessian to precondition DFT's relaxation, 2 runs (2 atoms): 1 s each on 4 vCPUs (AMD EPYC).", "VASP, optB88-vdW relaxation in a fixed cell for the elastic constants, 2 runs (2 atoms, 256 k-points, 1 step): 21 s each on 16 vCPUs.", "Together these used 11 vCPU-minutes."]}}